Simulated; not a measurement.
{"formula": "Li8NpS6", "space_group": "R-3", "property": "refractive index and optical absorption", "method": {"name": "r²SCAN by independent particles, moved to HSE06's gap, without excitons, local fields, phonons or spin–orbit coupling", "program": "dft", "known_error": "We have no test on magnets, and in our tests on 54 other crystals with direct gaps over 1.2 eV, it missed the refractive index measured below the gap by 3% on average."}, "notes": ["In a magnet one shift for all transitions is crude, and those within an ion's own shell, which colour many such crystals, are missing. With Np, spin–orbit coupling could lower the edge by anything from almost nothing to about 1.2 eV, and no value from this spectrum is corrected for that. If p, d or f levels of Np form a band edge, spin–orbit coupling mixes them, which can brighten a weak or forbidden transition, though not one that parity forbids. r²SCAN misplaces the f levels of Np, so the transitions from or to them are unreliable.", "Spin–orbit coupling, which is left out, splits a partly filled f shell, and may change the gap and this spectrum markedly.", "The onsets share the error of HSE06's gap. We have no test on such magnets, and in our tests on four magnetic dioxides of actinides HSE06 missed the measured gap by 0.3 eV on average.", "Coordinates of k are in the reciprocal axes of the conventional cell.", "The remaining notes are on the crystal's structure and ground state.", "A partly filled 5f shell has several states in r²SCAN, and a calculation can end in one that is up to 0.1 eV per atom above the lowest, with another gap and another ranking of the magnetic orders.", "The ground state's moments on neptunium are the spins alone, without the orbital moments that spin–orbit coupling brings. The real moments on neptunium, and their order, may be quite different, or they may vanish.", "r²SCAN puts the filled 5f levels of neptunium too high and the empty ones too low, so the real gap may be much wider than r²SCAN's.", "r²SCAN can choose the wrong magnetic order, or give one to a crystal that really has none."], "caution": "The crystal's structure or ground state is in some doubt; see the notes after the results.", "values": {"refractive_index_at_long_wavelengths": 2.09, "electronic_permittivity": 4.35, "refractive_index_at_589_nm": 2.16, "refractive_index_at_589_nm_by_polarisation": {"across c": 2.15, "along c": 2.18}, "birefringence_at_long_wavelengths": 0.026, "birefringence_at_589_nm": 0.032, "abbe_number": 18, "onset_of_direct_absorption_at_1_per_μm_eV": 3.09, "onset_above_band_gap_eV": 0.13, "onset_of_direct_absorption_at_10_per_μm_eV": 3.91, "direct_absorption_at_589_nm_per_μm": 0, "efficiency_of_an_ideal_solar_cell_0.5_μm_thick_by_direct_absorption_percent": 2.5}, "structure": {"cell": {"a": 6.837, "c": 19.242}, "sites": [["Li", "6c", 0, 0, 0.3384], ["Li", "18f", 0.0095, 0.3536, 0.877], ["Np", "3a", 0, 0, 0], ["S", "18f", 0.008, 0.3477, 0.748]], "relaxed_in": "r²SCAN", "starting_structure": "a guess, made by putting other elements into a known structure and scaling its cell"}, "ground_state": {"method": "r²SCAN", "program": "dft", "energy_above_hull_meV_per_atom": 0, "magnetic_order": "ferromagnetic", "kind_of_order_is_decided_in_this_method": false}, "notes_on_the_results": {"notes": ["Every transition is moved up by 1.43 eV, which makes the least direct gap 3.03 eV, as in HSE06. The band gap in HSE06 is 2.96 eV, and without phonons nothing is absorbed between the two.", "The transition across r²SCAN's least direct gap, at the zone-boundary point k = (0, 0.5, 1), is forbidden or nearly so: its Kane energy 2|p|²/m is under 0.01 eV. The first transition at that point whose mean Kane energy is 1 eV or more lies 2.04 eV higher.", "The polarisations' onsets lie close together: their spread, from where one reaches 1 per μm to where all do, is 0.02 eV.", "Up to 10 eV, the mean ε₂, smoothed by 0.1 eV, has 5 peaks, of which the lowest in energy and the most prominent are 0.39 at 3.3 eV, 4.1 at 5.6 eV, 5.4 at 7.1 eV and 7.8 at 9.2 eV.", "Sunlight (AM1.5G) offers 2.1 mA/cm² above the band gap of 2.96 eV, of which a film 500 nm thick on a mirror, with no reflection at its front, absorbs 1.0 by direct transitions. With only the radiative loss of a perfect absorber with that gap, a film's efficiency would be 2.5%.", "The remaining notes are on the crystal's structure and ground state.", "The magnetic order is undecided, since the lowest states are too close to rank with confidence.", "The gap depends on the order: in r²SCAN and on the same k-points, another state, with opposed spins and no net moment, has a gap that is 0.10 eV wider."]}, "run_times": {"this_property": ["HSE06 single point with band energies, 2 runs (15 atoms, 3×3×3 k-mesh, bands at 3 k-points, spin-polarised): 1.9 to 2.5 min each on 16 vCPUs (Intel Xeon).", "PBEsol+U single point, 3 runs (15 atoms, 16 k-points, spin-polarised): 5 to 40 s each on 4 vCPUs (Intel Xeon), summing to 62 s.", "PBEsol+U search for the lowest filling of the orbitals (15 atoms, 16 k-points, spin-polarised, light settings): 71 s on 4 vCPUs (Intel Xeon).", "r²SCAN single point with independent-particle optics, 2 runs (15 atoms, 200 k-points, spin-polarised): 59 s (1 k-point for the optics, 36 empty bands) and 2.2 min (65 empty bands, k·p interpolation between the k-points) on 16 vCPUs (AMD EPYC).", "Together these used 2.2 vCPU-hours."]}}